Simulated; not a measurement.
{"formula": "Sr2Pt4In3Ge", "space_group": "P-4m2", "property": "electric field gradients and quadrupole couplings", "method": {"name": "r²SCAN", "program": "dft", "known_error": "These runs use's own PAW data, which differ from the ground state's."}, "notes": ["The gradients are for atoms at rest. Vzz is the tensor's principal value of largest size. A coupling is the size of eQVzz/h, for the isotope's tabulated quadrupole moment Q (Stone, IAEA, INDC(NDS)-0833, 2021). A site's number counts its element's sites in the structure's order.", "Spin–orbit coupling is left out, which can move the gradients at and beside Pt and In. In our tests it moved some heavy elements' by next to nothing, and Bi's in Bi₂Se₃ by over half."], "caution": "Some of these results are doubtful; see the notes after them.", "values": {"sites": {"Sr": {"Vzz_1e21_V_per_m2": -0.63, "asymmetry": 0.41, "isotope": "87Sr", "quadrupole_coupling_size_MHz": 4.62, "highest_NQR_line_MHz": 0.759}, "Pt1": {"Vzz_1e21_V_per_m2": 17.7, "asymmetry": 0.0, "Vzz_axis": "along c"}, "Pt2": {"Vzz_1e21_V_per_m2": 16.8, "asymmetry": 0.0, "Vzz_axis": "along c"}, "Pt3": {"Vzz_1e21_V_per_m2": 8.4, "asymmetry": 0.27, "Vzz_axis": "at right angles to c"}, "In1": {"Vzz_1e21_V_per_m2": 5.37, "asymmetry": 0.0, "isotope": "115In", "quadrupole_coupling_size_MHz": 100, "highest_NQR_line_MHz": 16.7}, "In2": {"Vzz_1e21_V_per_m2": -5.03, "asymmetry": 0.01, "isotope": "115In", "quadrupole_coupling_size_MHz": 93.8, "highest_NQR_line_MHz": 15.6}, "Ge": {"Vzz_1e21_V_per_m2": -1.94, "asymmetry": 0.0, "isotope": "73Ge", "quadrupole_coupling_size_MHz": 9.19, "highest_NQR_line_MHz": 1.53}}}, "structure": {"cell": {"a": 4.715, "c": 10.177}, "sites": [["Sr", "2g", 0, 0.5, 0.2431], ["Pt", "1a", 0, 0, 0], ["Pt", "1b", 0.5, 0.5, 0], ["Pt", "2g", 0, 0.5, 0.6132], ["In", "1c", 0.5, 0.5, 0.5], ["In", "2g", 0, 0.5, 0.8739], ["Ge", "1d", 0, 0, 0.5]], "relaxed_in": "r²SCAN", "starting_structure": "a calculated one from the Alexandria database"}, "ground_state": {"method": "r²SCAN", "program": "dft", "energy_above_hull_meV_per_atom": 67, "magnetic_order": "none"}, "notes_on_the_results": {"notes": ["By Löwdin's projections in the DFT code, Pt1's d orbitals hold 9.17 electrons, and dxy + dx²−y² − (dxz + dyz)/2 − dz² is −0.06, with z along the axis of Vzz; Pt2's d orbitals hold 9.17 electrons, and dxy + dx²−y² − (dxz + dyz)/2 − dz² is −0.05, with z along the axis of Vzz; Pt3's d orbitals hold 9.07 electrons, and dxy + dx²−y² − (dxz + dyz)/2 − dz² is 0.00, with z along the axis of Vzz. These counts move charge from anions to cations, so they compare only between sites with like neighbours, and to about 0.03 electron. A positive imbalance makes Vzz more positive, but uneven p orbitals, which aren't counted, often outweigh it.", "The gradient at Pt1, Pt2 and Pt3 is what is left of large parts that cancel.", "At Sr, In1, In2 and Ge, a coarser mesh of k-points may change the gradient by up to a quarter, or by 0.04 × 10²¹ V/m² where it is small.", "We haven't compared a gradient at Pt1, Pt2 and Pt3 with measurement, so the known error doesn't cover it."]}, "run_times": {"this_property": ["r²SCAN single point with electric field gradients (10 atoms, 1,728 k-points): 1.7 min on 4 vCPUs (Intel Xeon).", "r²SCAN single point with electric field gradients on a coarser k-mesh as a check (10 atoms, 800 k-points): 81 s on 4 vCPUs (Intel Xeon).", "r²SCAN single point (10 atoms, 384 k-points): 40 s on 4 vCPUs (AMD EPYC).", "Together these used 15 vCPU-minutes."]}}